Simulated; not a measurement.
{"formula": "Sr2AlMoO6", "space_group": "I4/mmm", "property": "lattice thermal conductivity", "of": {"temperature_K": 300}, "method": {"name": "the phonons' Boltzmann equation with three-phonon, four-phonon and isotope scattering but none by spins, and wave-like tunnelling between branches, on forces from r²SCAN+U", "program": "The DFT code, phono3py 4.13 and FourPhonon 1.3, with our own scripts for the force constants", "known_error": "Our test against measurement left out runs that failed such a check."}, "notes": ["The crystal is taken as perfectly ordered, and any mixing of its elements on one kind of site, as in a solid solution, would usually lower the conductivity, and greatly if their masses differ widely.", "An element's sites are numbered in the order in which the structure lists them.", "Wavevectors q are in the reciprocal axes of the conventional cell.", "The remaining notes are on the crystal's structure and ground state.", "The gap in r²SCAN+U may be too narrow, but a U on Mo or W can also open a gap in a crystal that is really a metal.", "r²SCAN+U can choose the wrong magnetic order, or give one to a crystal that really has none.", "A U can give moments to a compound with one d electron that really has none, as it does the metal SrVO₃, and VO₂, whose ions really pair."], "caution": "Some of these results are doubtful; see the notes after them.", "values": {"conductivity_W_per_m_K": null}, "structure": {"cell": {"a": 5.529, "c": 7.614}, "sites": [["Sr", "4d", 0, 0.5, 0.25], ["Al", "2a", 0, 0, 0], ["Mo", "2b", 0, 0, 0.5], ["O", "4e", 0, 0, 0.2507], ["O", "8h", 0.2439, 0.2439, 0]], "relaxed_in": "r²SCAN+U (U = 2.7 eV on Mo)", "starting_structure": "a calculated one from the Alexandria database"}, "ground_state": {"method": "r²SCAN+U", "program": "dft", "energy_above_hull_meV_per_atom": 0, "magnetic_order": "antiferromagnetic"}, "notes_on_the_results": {"notes": ["The conductivity isn't settled, since the fitted force constants miss the harmonic forces by 40.1%, where the limit is 15%. That is a failure of the fit, which in a magnet or a metal can come of the electrons changing their state as the atoms move.", "The fitted force constants miss the cubic forces by 31.1%, where the limit is 25%. That is a failure of the fit, which in a magnet or a metal can come of the electrons changing their state as the atoms move. The solution itself came to 8.16 W/(m K), as a mean over directions. That and the figures below may be far off, and count as no values. The force constants were fitted to the forces in 44 randomly displaced supercells, with Born charges found by perturbation theory with PBEsol+U, on the crystal as relaxed in that, with a U of 4.38 eV on Mo.", "By direction, the solution came to 8.06 W/(m K) in the plane of a and b, and 8.37 along c.", "The forces are those of the antiferromagnetic state that was calculated, at 0 K. Its spins or orbitals then have less symmetry than the crystal, so the fit averages the force constants over their domains, and misses the harmonic forces by 40.1%. Heat that the spins carry is left out, and so is their scattering of phonons. That scattering would lower the lattice's part, above all where the spins are disordered. In our test at 300 K, MnF₂, MnO and MnTe, and NiO and Fe₂O₃ with a U, came out at 0.7 to 1.4 times their measured conductivities, but Cr₂O₃ at 3.4 times.", "The heat capacity is 2.78 MJ/(m³ K). In displacements as large as classical thermal motion's, the cubic forces are 14% of the harmonic ones. The strongest bonds set that figure, which says little of a loosely held atom. Over all the modes, most of which carry little heat, the phonons' widths are on average 2.2% of their frequencies. Four-phonon collisions make 1% of the scattering of those that carry the heat.", "Half of the heat is carried by phonons below 120 cm⁻¹, and nine tenths below 354, in a spectrum that reaches 858. Half is carried by free paths of over 7.5 nm, in modes that hold 3.7% of the heat capacity. Half is carried by phonons that are faster than 3.8 km/s, and half by those that live longer than 3.5 ps. These medians follow whichever modes still carry the heat, so more scattering can raise them.", "By frequency, in steps of 50 cm⁻¹ from zero, the shares of the heat are 11, 32, 14, 16, 10, 4, 3, 4 and 2%, with 5% above 450. By branch, counted from the lowest at each wavevector, the first 6 carry 12, 17, 20, 2, 2 and 2%, and the other 24 together 45%.", "These are the 8 modes with the largest shares of the heat on this mesh of 810 wavevectors, each with its number of equivalent wavevectors, its frequency, speed and lifetime, and their joint share: branch 3 at q = (1/9, 0, 0), ×4, 50 cm⁻¹, 7.3 km/s, 32 ps, 6.2%; branch 3 at q = (1/9, 0, 1/5), ×8, 81 cm⁻¹, 6.6 km/s, 11 ps, 3.6%; branch 2 at q = (1/9, 0, 0), ×4, 29 cm⁻¹, 4.2 km/s, 36 ps, 2.4%; branch 3 at q = (1/9, 1/9, 1/5), ×8, 92 cm⁻¹, 6.0 km/s, 8.6 ps, 2.1%; branch 2 at q = (1/9, 1/9, 1/5), ×8, 54 cm⁻¹, 4.0 km/s, 17 ps, 1.8%; branch 2 at q = (1/9, 1/9, 0), ×4, 42 cm⁻¹, 4.2 km/s, 26 ps, 1.6%; branch 3 at q = (1/9, 1/9, 0), ×4, 68 cm⁻¹, 6.5 km/s, 11 ps, 1.6%; branch 1 at q = (1/9, 0, 1/5), ×8, 44 cm⁻¹, 3.8 km/s, 13 ps, 1.5%. The modes nearest Γ also stand for the longer waves that the mesh misses, so their shares, and those of the lowest frequencies, depend on the mesh.", "It would be 1% higher without four-phonon scattering, 1% higher with one isotope of each element, and 2% lower by relaxation times, which treat every collision as resisting the flow. Tunnelling between modes gives 7% of it, or 0.61 W/(m K), which is left out of the shares of the heat above. Our own correction for the longest sound waves, which phono3py's mesh samples poorly, gives 10% of the conductivity. In grains of 100 nm, whose walls scatter every phonon, it is 6.51 W/(m K), or 80% as much. That includes 0.61 W/(m K) of tunnelling, which was calculated again with the walls' scattering added to the modes' widths. Of the heat in those grains, tunnelling aside, half is carried below 164 cm⁻¹ and nine tenths below 377, and the lowest three branches carry 38%. With tunnelling, the conductivity within such a grain is 6.28 W/(m K) along a, 6.28 along b and 6.98 along c. Tunnelling isn't calculated again for the mean values without four-phonon scattering and with one isotope of each element, but is held at 0.61 W/(m K).", "By the fitted force constants, the lowest optical mode at Γ is 87 cm⁻¹, with 100% of its kinetic energy on O (51% on O2 and 49% on O1); and the lowest mode of the waves that double the cell, at q = (1/2, 0, 1/2), is 102 cm⁻¹, moving the atoms mostly perpendicular to c, with 71% of its kinetic energy on Sr, 19% on Mo and 10% on O. A mode can be low because its atoms are heavy, so these shares needn't show which atom is held most loosely.", "A separate calculation of its harmonic spectrum, by frozen waves, found no imaginary mode at its own wavevectors.", "The remaining notes are on the crystal's structure and ground state.", "The crystal's relaxation began in space group C2/m with 10 atoms in the primitive cell, and ended within 0.03 Å of the higher symmetry of space group I4/mmm.", "Against the structure on which the magnetic orders were first compared, the lowest one's relaxation shifts atoms by up to 0.06 Å."]}, "run_times": {"this_property": ["Drawing of randomly displaced supercells: 1 s on 4 vCPUs (Intel Xeon).", "r²SCAN+U single point, 48 runs (spin-polarised): from 31 s (60 atoms, 12 k-points) to 3.4 min (100 atoms, 6 k-points) on 16 vCPUs, summing to 66 min.", "PBEsol+U single point, 4 runs (20 atoms, spin-polarised): from 11 s (24 k-points, light settings) to 16 s (36 k-points) on 4 vCPUs (AMD EPYC), summing to 52 s.", "PBEsol+U single point (20 atoms, 192 k-points, spin-polarised): 21 s on 16 vCPUs (AMD EPYC).", "PBEsol+U search for the lowest filling of the orbitals, 2 runs (20 atoms, 12 k-points, spin-polarised, light settings): 7 to 45 s each on 4 vCPUs (AMD EPYC).", "PBEsol+U relaxation, 2 runs (20 atoms, spin-polarised): 28 s (168 k-points, 2 steps) and 45 s (90 k-points, 13 steps) on 16 vCPUs (AMD EPYC).", "PBEsol+U single point with band energies, 2 runs (20 atoms, 168 k-points, spin-polarised): 13 s (bands at 29 k-points) and 26 s (bands at 276 k-points) on 16 vCPUs (AMD EPYC).", "PBEsol+U DFPT permittivity and Born charges with their ground state (20 atoms, 168 k-points, further k-points of its own for the field's response, spin-polarised): 4.2 min on 16 vCPUs (Intel Xeon).", "phono3py and FourPhonon, phonon Boltzmann transport with three-phonon scattering and randomly sampled four-phonon processes, after a fit of force constants to given forces (10 atoms, 810 three-phonon q-points): 3.0 min on 16 vCPUs (AMD EPYC).", "Together these used 20 vCPU-hours."]}}